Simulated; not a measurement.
{"step": "Ru(CH3C(O)CHC(CH2)O)(acac)* → Ru(acac)* + CH3C(O)CHC(CH2)O*", "abbreviations": {"acac": "acetylacetonate, C5H7O2"}, "face": "Ru(0001)", "about": "Part of a network of reactions for the thermal atomic layer deposition of Ru on itself. The slab was cut from the crystal at rev-vdW-DF2's lattice (a = 2.711, c = 4.276 Å), and is 6.4 Å thick, with its lowest 50% of atoms held. In rev-vdW-DF2's tests of this slab with Cl, CO and an adatom, a finer k-mesh than the energies' moved an energy of adsorption by up to 0.01 eV (0.5%), a wider cell (where the site was the same) by 0.01 eV (0.6%), and more held layers by 0.07 eV (3.3%), where the percentages are of those energies' mean size.", "method": "Plane-wave PAW DFT in our DFT code. rev-vdW-DF2 made the structures and vibrations, from starts that learned potentials proposed, and r²SCAN+rVV10, optB88-vdW and RPBE are single points on those structures. optB88-vdW is close kin to rev-vdW-DF2, so their agreement shows little, and RPBE has no dispersion, so it binds large fragments too weakly. A star marks what is adsorbed. Each fragment is alone in its cell on a clean face, where a film that grows is crowded and rough. Energies are electronic, with no zero-point energy unless they say so. The slab is Ru100, with its lowest 50 atoms held, in a cell of 1.59 nm² by 25 Å, with a dipole correction. Its k-mesh is 2×2 shifted for structures and 3×3 shifted for energies, which are extrapolated from a Gaussian smearing of 0.2 eV. Each energy had a search for lower electronic states. rev-vdW-DF2's also tested for a magnet, and the other methods have spin only where it found one. Wavenumbers are with the slab held still, so by the reduced mass the stretch of a bond to one of its atoms is too low, by up to about half where that atom is much the lighter. Reactants and products are each at their lowest found, and apart, from runs that aren't among those timed here. Atoms count as bonded within 1.22 times the sum of their covalent radii plus 0.1 Å, and hollows of different stacking aren't told apart.", "search": "The learned potential PET-MAD began 32 scans, and refined the lowest. Another learned potential climbed from 32 copies of the lowest tops. DFT tried 1 of the lowest paths, and a lower one may exist. Moves between sites and conformers are taken to be faster than the step. One calculator jumped between all these structures, which is the likely cause of any warning on its trajectory's energy.", "known_errors": ["Against 15 barriers of small molecules on Ru, Rh, Ir and NiAl, derived from measurements (three are those of functionals that match molecular beams, one of them RPBE), the mean absolute error was 0.41 eV (46% of the mean size) in rev-vdW-DF2, 0.50 (55%) in r²SCAN+rVV10, 0.35 (39%) in optB88-vdW and 0.16 (18%) in RPBE. On average rev-vdW-DF2 put the 7 from the gas 0.56 eV (77%) too low, the 5 splittings on the surface 0.29 eV (31%) too low and the 3 recombinations 0.28 eV (22%) too high. In rev-vdW-DF2, 29 differences between them of over 0.2 eV (0.87 on average) were 58% off, and 86% had the right sign. So rev-vdW-DF2 missed our pass mark (0.2 eV and 25%, with differences under 50% off and 85% right in sign). RPBE met it. Trends between faces are barely tested. No measured case had a halogen, a precursor or a large ligand, or was on Mo or a silicide.", "In all 26 whole reactions that were checked against tabulated enthalpies (of metal halides, carbonyls and RuO₄), all four methods put the way from the gaseous precursor to the film too far uphill, by a mean 1.6 to 1.9 eV a molecule (47% to 57% of the mean size). Their spread doesn't show this error, and how it's shared among the steps is unknown.", "A random 162 steps were searched again on PET-MAD alone, about three times as hard and from another seed. In rev-vdW-DF2 its top was over 0.1 eV lower (about 14% of a typical barrier) in 24, and that much higher in 11. Only 10 of the lower ones were converged saddles that lead to the products, and those were at most 0.5 eV lower.", "As a test of the program alone, VASP made r²SCAN+rVV10 single points on the same structures for 1099 steps of smaller fragments without spin. Its barriers differed from our DFT code's by a mean 0.004 eV (0.6% of their mean size), and by at most 0.03."], "outcome": "The top is a saddle that was converged on DFT's forces, with a negative curvature along its mode. DFT relaxations from its two sides gave the structures before and after it. Those could stop at 0.05 eV/Å, so either may be a shelf and no true minimum. It's the highest point of a path of several stages, not all of which DFT followed. The Ru–O distance is already 2.58 Å in the minimum before this saddle, which is past what counts as a bond. ", "top_above_the_reactants_eV": {"rev-vdW-DF2": 1.27, "r²SCAN+rVV10": 1.4, "optB88-vdW": 1.33, "RPBE": 1.04, "range": "0.36 eV, 29% of their mean size (0.13 eV without RPBE)"}, "reaction_energy_eV": {"rev-vdW-DF2": 0.34, "r²SCAN+rVV10": 0.42, "optB88-vdW": 0.26, "RPBE": -0.86, "range": "1.28 eV, 272% of their mean size (0.16 eV without RPBE)", "signs": "differ, but only by RPBE's"}, "rates": {"about": "By transition-state theory, at kT/h over the highest in free energy of the top and the two sides, with no tunnelling, diffusion or count of equivalent paths. Where two fragments meet, a constant is per site, and is to be multiplied by both coverages. The adsorbate's atoms vibrate harmonically on a rigid slab, with imaginary modes and those under 50 cm⁻¹ raised to that, which understates the entropy of what is loosely bound.", "°C": [200, 300, 400], "forward": {"rev-vdW-DF2_zero_point_change_to_the_top_eV": -0.07, "rev-vdW-DF2_prefactor_over_the_top_at_300_°C_per_s": "1.1e+13", "log10_rate_constant_per_s": {"rev-vdW-DF2": [0.2, 2.5, 4.1], "r²SCAN+rVV10": [-1.2, 1.3, 3.1], "optB88-vdW": [-0.4, 2.0, 3.7], "RPBE": [2.6, 4.5, 5.8], "range": [3.8, 3.2, 2.7], "range_without_RPBE": [1.4, 1.2, 1.0]}}, "backward": {"rev-vdW-DF2_zero_point_change_to_the_top_eV": -0.07, "rev-vdW-DF2_prefactor_over_the_top_at_300_°C_per_s": "9.8e+10", "log10_rate_constant_per_s": {"rev-vdW-DF2": [1.9, 3.5, 4.6], "r²SCAN+rVV10": [1.3, 3.0, 4.2], "optB88-vdW": [0.4, 2.2, 3.5], "RPBE": [-8.4, -5.0, -2.6], "range": [10.3, 8.5, 7.2], "range_without_RPBE": [1.5, 1.3, 1.1]}}}, "in_rev-vdW-DF2": {"apart": {"Ru(CH3C(O)CHC(CH2)O)(acac)*": "Ru to 3 Ru; C to 1 Ru (×4); O to 1 Ru (×3); C to 2 Ru", "Ru(acac)*": "Ru to 3 Ru; O to 1 Ru", "CH3C(O)CHC(CH2)O*": "C to 1 Ru (×2); O to 1 Ru (×2)"}, "along_the_path": {"before": {"eV_against_the_top_on_the_structures_mesh": -0.37, "parting_Ru1–O6_Å": 2.58, "bonded": "Ru to 4 Ru; C to 1 Ru (×5); O to 1 Ru (×3)"}, "top": {"eV_against_the_top_on_the_structures_mesh": 0.0, "parting_Ru1–O6_Å": 2.94, "bonded": "Ru to 4 Ru; C to 1 Ru (×7); O to 1 Ru (×3)"}, "after": {"eV_against_the_top_on_the_structures_mesh": -0.1, "parting_Ru1–O6_Å": 3.13, "bonded": "Ru to 4 Ru; C to 1 Ru (×7); O to 2 Ru (×2); O to 1 Ru"}}, "at_the_top": {"bonds_to_the_slab_Å": {"Ru1–Ru(s)": [2.25, 2.46, 2.83, 2.93], "C2–Ru(s)": [2.25], "C5–Ru(s)": [2.23], "O6–Ru(s)": [2.13], "C7–Ru(s)": [2.32], "C9–Ru(s)": [2.33], "O14–Ru(s)": [2.09], "C19–Ru(s)": [2.16], "O20–Ru(s)": [2.09], "C21–Ru(s)": [2.24], "C23–Ru(s)": [2.35]}, "own_bonds_Å": {"C2–C5": 1.43, "C5–O6": 1.36, "C5–C7": 1.47, "C7–C9": 1.43, "C9–C10": 1.51, "C9–O14": 1.35, "C15–C19": 1.51, "Ru1–O20": 2.15, "C19–O20": 1.41, "C19–C21": 1.49, "C21–C23": 1.46, "C23–C24": 1.51, "Ru1–O28": 1.96, "C23–O28": 1.33}, "bader_charge_e": -1.49, "bader_charges_e": {"Ru1": 0.65, "C2": -0.15, "C5": 0.49, "O6": -1.02, "C7": -0.11, "C9": 0.53, "C10": 0.02, "O14": -1.04, "C15": 0.03, "C19": 0.37, "O20": -0.95, "C21": -0.17, "C23": 0.57, "C24": 0.01, "O28": -1.01}, "work_function_eV": {"clean": 5.29, "with_it": 4.5}, "d_band_centre_of_the_bonded_atoms_when_clean_eV": -1.46, "largest_move_of_a_slab_atom_Å": 0.21, "wavenumbers_cm-1": "72i 64 91 97 110 122 134 156 160 169 187 194 203 218 224 235 253 268 279 288 303 321 333 346 359 369 395 432 463 476 508 539 587 589 623 633 709 765 793 796 842 861 876 906 916 941 975 983 985 996 1001 1044 1111 1132 1157 1232 1239 1244 1277 1304 1337 1340 1342 1393 1396 1403 1408 1416 1417 1422 1436 2787 2883 2892 2902 2944 2952 2982 2989 3008 3012 3018 3054 3087", "structure_Å": "Ru1 0.00 0.00 1.79; C2 2.20 4.84 2.20; H3 2.06 5.83 2.64; H4 3.16 4.36 2.43; C5 1.07 3.98 2.05; O6 1.28 2.65 1.88; C7 -0.29 4.53 2.22; H8 -0.31 5.52 2.68; C9 -1.54 3.85 2.21; C10 -2.68 4.43 3.01; H11 -2.67 3.98 4.02; H12 -3.66 4.17 2.55; H13 -2.61 5.52 3.11; O14 -1.66 2.53 1.93; C15 3.50 -2.10 3.14; H16 3.84 -3.15 3.12; H17 3.07 -1.89 4.14; H18 4.36 -1.45 2.98; C19 2.45 -1.87 2.08; O20 2.08 -0.51 2.02; C21 1.32 -2.84 2.03; H22 1.65 -3.90 2.19; C23 -0.03 -2.62 2.53; C24 -0.83 -3.78 3.07; H25 -0.58 -4.72 2.56; H26 -1.91 -3.58 2.96; H27 -0.61 -3.89 4.14; O28 -0.38 -1.44 3.06; Ru(s) 1.72 -0.02 0.02; Ru(s) 0.20 2.37 0.07; Ru(s) -1.37 0.00 0.01; Ru(s) 0.12 -2.34 0.20; Ru(s) 1.56 4.80 0.04; Ru(s) -1.19 4.77 0.09; Ru(s) -2.53 2.39 0.04; Ru(s) 2.95 -2.31 0.02"}}, "notes": ["Whatever has over nine atoms other than H is in a wider cell than the rest. Each energy is taken against its own cell's clean slab."], "run_times": ["a search for a fragment's poses with the learned potential PET-MAD (128 atoms): 582 s on 16 vCPUs (AMD EPYC).", "a search for a step's saddles with the learned potential PET-MAD (128 atoms): 2,260 s on 16 vCPUs (AMD EPYC).", "rev-vdW-DF2 search for a saddle and its ends in our DFT code, with the learned potential PET-MAD choosing the steps, 2 runs (128 atoms): 712 to 4,392 s each on 16 vCPUs (AMD EPYC).", "rev-vdW-DF2 relaxation of a slab in our DFT code (100 atoms): 82 s on 16 vCPUs (AMD EPYC).", "rev-vdW-DF2 single point on a slab in our DFT code, with a search for lower electronic states, 3 runs (100 to 128 atoms): 47 to 945 s each on 16 vCPUs (AMD EPYC).", "r²SCAN+rVV10 single point on a slab in our DFT code, with a search for lower electronic states, 2 runs (100 to 128 atoms): 266 to 548 s each on 16 vCPUs (AMD EPYC).", "optB88-vdW single point on a slab in our DFT code, with a search for lower electronic states, 2 runs (100 to 128 atoms): 78 to 119 s each on 16 vCPUs (AMD EPYC).", "RPBE single point on a slab in our DFT code, with a search for lower electronic states, 2 runs (100 to 128 atoms): 54 to 112 s each on 16 vCPUs (AMD EPYC).", "searches for saddles and their ends with a learned potential, and not DFT (128 atoms): 38 s on one shared H100.", "rev-vdW-DF2 force constants of an adsorbate by finite differences in our DFT code, 5 runs (128 atoms): 998 to 1,389 s each on 16 vCPUs (AMD EPYC)."]}